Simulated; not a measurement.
{"formula": "Na4Ce3YS8", "space_group": "R-3m", "property": "effective masses", "method": {"name": "r²SCAN without spin–orbit coupling or phonons, as the bare bands' conductivity masses, averaged over each edge's carriers at 300 K", "program": "The DFT code and BoltzTraP2 26.3.1", "known_error": "We have no test on magnets or on bands as narrow as its holes', whose masses depend strongly on the functional, and whose real carriers often hop as small polarons."}, "notes": ["A carrier's mass is the harmonic mean over directions.", "The distance to the next band is the least at one k-point, among the states within 0.1 eV of the edge.", "A density-of-states mass is that of one band with both spins which would hold as many carriers.", "Spin–orbit coupling splits a degenerate valence top, and can make the holes' density-of-states mass lighter.", "The moments are held in their order, which a real crystal may have lost at 300 K. Another order, even of nearly the same energy, can halve or double a heavy mass.", "Values are capped at 50 mₑ. A heavier mass is only rough, and the interpolation's noise can make it far too light.", "The calculated cell is nearly 4 copies of a smaller one. That folds the bands, so the next band can be the same one, brought from another wavevector.", "The remaining notes are on the crystal's structure and ground state.", "r²SCAN leaves the 4f electron of trivalent Ce at the Fermi level, which can make an insulator a metal. A partly filled 4f shell has several states in r²SCAN, and a calculation can end in one that is up to 0.1 eV per atom above the lowest.", "Beside the open 4f shell of trivalent Ce, Eu or Yb, the gap in r²SCAN usually opens at the 4f levels, and was 4 to 8 times too narrow in our tests on five oxides.", "r²SCAN can choose the wrong magnetic order, or give one to a crystal that really has none."], "caution": "Some of these results are doubtful; see the notes after them.", "values": {"electron_mass_mₑ": 1.5, "electron_masses_by_direction_mₑ": {"in the ab plane": 1.6, "along c": 1.4}, "electron_density_of_states_mass_mₑ": 0.77, "effective_density_of_conduction_states_at_300_K_per_cm3": 1.7e+19, "distance_to_the_next_conduction_band_of_its_spin_eV": 0.02, "distance_to_the_conduction_bottom_of_the_other_spin_eV": 0.14, "hole_mass_mₑ": "over 50", "hole_masses_by_direction_mₑ": {"in the ab plane": "over 50", "along c": "over 50"}, "hole_density_of_states_mass_mₑ": 23, "effective_density_of_valence_states_at_300_K_per_cm3": 2.8e+21, "distance_to_the_next_valence_band_of_its_spin_eV": 0.0, "distance_to_the_valence_top_of_the_other_spin_eV": 2.05}, "structure": {"cell": {"a": 8.243, "c": 19.865}, "sites": [["Na", "3a", 0, 0, 0], ["Na", "9e", 0.5, 0, 0], ["Ce", "9d", 0.5, 0, 0.5], ["Y", "3b", 0, 0, 0.5], ["S", "6c", 0, 0, 0.2456], ["S", "18h", 0.1623, 0.8377, 0.5773]], "relaxed_in": "r²SCAN", "starting_structure": "a calculated one from the Alexandria database"}, "ground_state": {"method": "r²SCAN", "program": "dft", "energy_above_hull_meV_per_atom": 5, "magnetic_order": "ferromagnetic", "kind_of_order_is_decided_in_this_method": false}, "notes_on_the_results": {"notes": ["Holes: 80 mₑ in the ab plane and 470 along c, with a harmonic mean of 110. Their density-of-states mass, that of one band with both spins which would hold as many carriers as all their valleys do, is 23.3 mₑ. Two bands of one spin meet at the edge, to within 5 meV. The other spin's edge lies about 2.05 eV lower.", "The gap of these bands, 0.75 eV, is well under HSE06's, 2.82, so their edges may be other states than the real ones, or have other shapes.", "The conduction band may be cerium's 4f, which r²SCAN misplaces.", "The remaining notes are on the crystal's structure and ground state.", "The magnetic order is undecided, since the lowest states are too close to rank with confidence.", "The gap depends on the order: in r²SCAN and on the same k-points, another state, with opposed spins and no net moment, has a gap that is 0.06 eV wider."]}, "run_times": {"this_property": ["r²SCAN single point with band energies, 5 runs (16 atoms, 128 k-points, spin-polarised): from 19 s (bands at 74 k-points) to 89 s (bands at 320 k-points) on 16 vCPUs, summing to 3.7 min.", "BoltzTraP2, band interpolation and Boltzmann transport (16 atoms, 15 bands, 122 irreducible k-points): 7 s on 4 vCPUs (AMD EPYC).", "Together these used 60 vCPU-minutes."]}}